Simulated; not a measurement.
{"formula": "Ti3In2Ga", "space_group": "Cmmm", "property": "magnetic ground state among collinear orders", "method": {"name": "r²SCAN", "program": "dft", "known_error": "On metals with no moment on V to Ni or in an f shell in our tests, it told rightly whether a magnet has a net moment or is an antiferromagnet in 4 of 7, gave moments to 7 of 18 that have no magnetic order, and made weak magnets' moments several times too large. Its competing phases and elements may have used any of our builds. Put on one zero, their energies agreed within 0.13 meV per atom in nine of ten, but about one magnetic run in fifty ended in another state."}, "notes": ["The moments are spins alone, and a site's is that within a sphere whose radius is about 0.4 of its atom's shortest bond.", "A label such as Ti1 counts that element's sites, in the structure's order.", "r²SCAN can give a metal moments that are too large, or that the real one lacks, and can choose the wrong order."], "caution": "Some of these results are doubtful; see the notes after them.", "structure": {"cell": {"a": 4.127, "b": 12.311, "c": 4.23}, "sites": [["Ti", "2a", 0, 0, 0], ["Ti", "4i", 0, 0.337, 0], ["In", "4j", 0, 0.1633, 0.5], ["Ga", "2c", 0.5, 0, 0.5]], "relaxed_in": "r²SCAN", "starting_structure": "a calculated one from the Alexandria database"}, "values": {"magnetic_order": "antiferromagnetic", "kind_of_order_is_decided_in_this_method": true, "net_moment_μB_per_formula_unit": 0.0, "site_moments_μB": {"Ti1": [0.81, -0.81], "Ti2": [0.5, -0.5]}, "list_of_orders": [{"order": "the ground state's order (spins opposed in all of the Ti1–Ti2 pairs at 2.88 Å, none of the Ti2–Ti2 pairs at 3.00 Å, none of the Ti1–Ti1 pairs at 4.13 Å and all at 4.18 Å)", "energy_meV_per_magnetic_atom": -10.8}, {"order": "spins opposed in half of the Ti1–Ti2 pairs at 2.88 Å, half of the Ti2–Ti2 pairs at 3.00 Å, all of the Ti1–Ti1 pairs at 4.13 Å and all at 4.18 Å", "energy_meV_per_magnetic_atom": -6.6}, {"order": "spins opposed in all of the Ti1–Ti2 pairs at 2.88 Å, all of the Ti2–Ti2 pairs at 3.00 Å, none of the Ti1–Ti1 pairs at 4.13 Å and all at 4.18 Å", "energy_meV_per_magnetic_atom": -5.9}, {"order": "parallel spins (0.2 μB on only 1/3 of the Ti)", "energy_meV_per_magnetic_atom": 0}]}, "ground_state": {"method": "r²SCAN", "program": "dft", "energy_above_hull_meV_per_atom": 47}, "notes_on_the_results": {"notes": ["By their coarse meshes of k-points, the list's energies can be several meV off.", "Spins are opposed in all of the Ti1–Ti2 pairs at 2.88 Å and in none of the Ti2–Ti2 pairs at 2.97 Å.", "This is the lowest state found from nine collinear starts. The list's distances and energies, per Ti, are from rougher runs with fewer k-points, on the structure relaxed from parallel spins. With the two compared states relaxed and with the full k-points, this state lies 9.1 meV per Ti below the state without moments. The list leaves out further states, from −5.6 up."]}}